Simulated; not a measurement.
{"formula": "Fr2KMoCl6", "space_group": "Fm-3m", "property": "magnetic ground state among collinear orders", "method": {"name": "r²SCAN+U+rVV10 (U = 2.7 eV on Mo)", "program": "dft", "known_error": "On oxides and halides with a U in our tests, it told rightly whether a magnet has a net moment or is an antiferromagnet in 158 of 184, missed measured ordered moments by 0.3 μB on average, and gave an order to 10 of 11 that really have none."}, "notes": ["The moments are spins alone, and a site's is that within a sphere whose radius is about 0.4 of its atom's shortest bond. That holds only a third to three quarters of a 4d or 5d ion's spin.", "The values with spin–orbit coupling rest on a further run, with no atom moved and the spins started along c. All the others leave it out.", "Nearly all the compounds of Fr from which the hull is built are copies of like elements' compounds, so a missing competing phase is likelier than usual."], "caution": "Some of these results are doubtful; see the notes after them.", "structure": {"cell": {"a": 10.8}, "sites": [["Fr", "8c", 0.25, 0.25, 0.25], ["K", "4a", 0, 0, 0], ["Mo", "4b", 0.5, 0.5, 0.5], ["Cl", "24e", 0.2717, 0, 0]], "relaxed_in": "r²SCAN+U+rVV10 (U = 2.7 eV on Mo)", "starting_structure": "a guess, made by putting other elements into another crystal's structure, with its cell estimated from like compounds, by learned potentials and a fit to DFT's volumes"}, "values": {"magnetic_order": "antiferromagnetic", "kind_of_order_is_decided_in_this_method": true, "net_moment_μB_per_formula_unit": 0.0, "site_moments_μB": {"Mo": [2.14, -2.14]}, "with_spin_orbit": {"sizes_of_spin_moments_μB": {"Mo": 2.14}}, "without_it_on_the_same_k_points": {"sizes_of_spin_moments_μB": {"Mo": 2.14}}, "list_of_orders": [{"order": "the ground state's order (spins opposed in 2/3 of the Mo–Mo pairs at 7.64 Å)", "energy_meV_per_magnetic_atom": -1.5}, {"order": "spins opposed in half of the Mo–Mo pairs at 7.64 Å", "energy_meV_per_magnetic_atom": -1.1}, {"order": "parallel spins", "energy_meV_per_magnetic_atom": 0}, {"order": "no moments", "energy_meV_per_magnetic_atom": 3455}]}, "ground_state": {"method": "r²SCAN+U+rVV10", "program": "dft", "energy_above_hull_meV_per_atom": 0}, "notes_on_the_results": {"notes": ["By their coarse meshes of k-points, the list's energies can be several meV off.", "Spins are opposed in 2/3 of the Mo–Mo pairs at 7.64 Å and in none at 10.80 Å. The spins form alternating (100) layers, 5.4 Å apart. With its spins parallel, the net moment is 3.00 μB per formula unit, which counts the spin outside the spheres too. The spins lie 7.6 Å or more apart and hardly couple, so they would be paramagnetic at all but the lowest temperatures.", "This is the lowest state found from four collinear starts. The list's distances and energies, per Mo, are from rougher runs with fewer k-points, on the structure relaxed from parallel spins. With the full k-points, and relaxed only where that promised a gain, this state lies 1.4 meV per Mo below parallel spins. Relaxing this order promised next to no gain, so its structure is the one to which the parallel start relaxed. In the list, the state at +3455 is a metal.", "The gap in r²SCAN+U+rVV10 may be too narrow, but a U on Mo or W can also open a gap in a crystal that is really a metal."]}}